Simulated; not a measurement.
{"series": "Knocking atoms off a rearranged form of bare monoclinic HfO₂(001), along the normal", "what_changes": "the kicked atoms", "about": "These values are gathered from the members' own records, and the series may have further members that aren't given here. A pair of members is compared in the methods that have both. The methods disagree on it if two put it in opposite orders, each by more than any stated margin, and it's otherwise too close to tell if one is within that margin. Signs are counted likewise. A percentage is null where the mean size is within the margin. Agreement between methods doesn't show that they're right.", "quantities": [{"quantity": "the least kick that takes it off, in eV", "methods_and_checks": ["Molecular dynamics in r²SCAN in VASP, on few k-points, with each threshold found to within 3%. Where surfaces are compared, each has one site, chosen for its few bonds to the host, and beside a foreign atom if any is. It needn't be the easiest site. A group's atoms all get the same velocity, and the threshold for a recoil of just one of them could be quite different. A sample was searched again in other functionals. Three thresholds in r²SCAN were checked against electron-beam damage. A threshold's largest part is the energy to free an atom, which was checked by 24 elements' cohesive energies, without zero-point or spin–orbit terms. In r²SCAN those are a mean of 0.36 eV (6%) off, and the differences between elements 0.51 eV (25%), of which 94% have the right sign. The three thresholds meet the marks that were set beforehand, and those differences miss theirs, of 20%. Neither check has a surface of this sort, so it's unchecked."], "members": [{"member": "Hf from atom 84, with 5 bonds to O", "note": "HfO₂ leaves. Its own record lists doubts.", "r²SCAN": 14.4}, {"member": "O from atom 72, with 4 bonds to Hf", "note": "It probably has to squeeze past another atom.", "r²SCAN": 13.5}, {"member": "O from atom 76, with 3 bonds to Hf", "r²SCAN": 12.0}, {"member": "O from atom 92, with 2 bonds to Hf", "r²SCAN": 10.2}]}, {"quantity": "the frozen removal energy, in eV", "methods_and_checks": ["In VASP, on few k-points. The energy to take the kicked atoms far away with every atom frozen, theirs and the slab's, as single points on the r²SCAN structure. The slab and the free atoms are each neutral, and each the lowest that a few starting spins led to. The other methods start from r²SCAN's electronic states, and only rVV10 has long-range dispersion. Nothing relaxes, so it's more than a desorption energy. It can't be measured."], "members": [{"member": "Hf from atom 84, with 5 bonds to O", "note": "Its own record lists doubts.", "r²SCAN": 23.26, "r²SCAN+rVV10": 23.56, "PBEsol": 23.49, "RPBE": 21.19, "HSE06": 23.26}, {"member": "O from atom 72, with 4 bonds to Hf", "r²SCAN": 9.7, "r²SCAN+rVV10": 9.82, "PBEsol": 9.89, "RPBE": 8.82, "HSE06": 9.29}, {"member": "O from atom 76, with 3 bonds to Hf", "r²SCAN": 9.86, "r²SCAN+rVV10": 9.96, "PBEsol": 10.1, "RPBE": 9.08, "HSE06": 9.49}, {"member": "O from atom 92, with 2 bonds to Hf", "r²SCAN": 9.71, "r²SCAN+rVV10": 9.76, "PBEsol": 10.01, "RPBE": 9.1, "HSE06": 9.38}], "agreement": {"margin": 0.1, "all methods": {"on_each_member's_sign": {"agree": 4, "disagree": 0}, "on_each_pair's_order": {"agree": 4, "disagree": 0, "too_close_to_tell": 2}}, "r²SCAN+rVV10 against r²SCAN": {"on_each_member's_sign": {"agree": 4, "disagree": 0}, "on_each_pair's_order": {"agree": 5, "disagree": 0, "too_close_to_tell": 1}, "mean_difference": 0.142, "mean_absolute_difference_as_percent_of_the_mean_size": 1.1, "mean_absolute_difference_in_changes_between_members_as_percent_of_their_mean_size": 1.9}, "PBEsol against r²SCAN": {"on_each_member's_sign": {"agree": 4, "disagree": 0}, "on_each_pair's_order": {"agree": 4, "disagree": 0, "too_close_to_tell": 2}, "mean_difference": 0.24, "mean_absolute_difference_as_percent_of_the_mean_size": 1.8, "mean_absolute_difference_in_changes_between_members_as_percent_of_their_mean_size": 0.8}, "RPBE against r²SCAN": {"on_each_member's_sign": {"agree": 4, "disagree": 0}, "on_each_pair's_order": {"agree": 4, "disagree": 0, "too_close_to_tell": 2}, "mean_difference": -1.08, "mean_absolute_difference_as_percent_of_the_mean_size": 8.3, "mean_absolute_difference_in_changes_between_members_as_percent_of_their_mean_size": 11.0}, "HSE06 against r²SCAN": {"on_each_member's_sign": {"agree": 4, "disagree": 0}, "on_each_pair's_order": {"agree": 5, "disagree": 0, "too_close_to_tell": 1}, "mean_difference": -0.277, "mean_absolute_difference_as_percent_of_the_mean_size": 2.1, "mean_absolute_difference_in_changes_between_members_as_percent_of_their_mean_size": 3.1}}}]}